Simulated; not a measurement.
{"formula": "La5Al4Br4", "space_group": "I4/mcm", "property": "relaxed structure and formation energy", "method": {"name": "r²SCAN+rVV10", "program": "dft", "known_error": "On compounds with a large volume per atom in our tests, it missed measured formation enthalpies by 0.06 eV per atom and volumes by 1.7% on average. Its competing phases and elements may have used any of our builds. Put on one zero, their energies agreed within 0.13 meV per atom in nine of ten, but about one magnetic run in fifty ended in another state."}, "notes": ["A learned potential took the relaxation's first steps, and DFT finished it. No distortion of lower symmetry was looked for, except any that an order of spins or orbitals brings, so the crystal may be unstable against one.", "The hull is built from a list of measured and predicted phases of these elements, in the same method. Most of those were relaxed by a learned potential and then loosely by DFT, which in a few left the potential's cell as it was.", "The states at the Fermi level are averaged over about 0.1 eV.", "A label such as La1 counts that element's sites, in the structure's order.", "The formation energy is relative to double hcp La, fcc Al and solid Br₂.", "Our list of phases has no other structure of this formula, so none was compared."], "structure": {"cell": {"a": 8.298, "c": 20.069}, "sites": [["La", "4a", 0, 0, 0.25], ["La", "16l", 0.1615, 0.6615, 0.1132], ["Al", "16l", 0.1422, 0.6422, 0.2799], ["Br", "8f", 0, 0, 0.0924], ["Br", "8h", 0.3566, 0.8566, 0]], "relaxed_in": "r²SCAN+rVV10", "before_relaxation": {"source": "a measured one from the Crystallography Open Database", "space_group": "I4/mcm", "cell": {"a": 8.292, "c": 20.122}, "sites": [["La", "4a", 0, 0, 0.25], ["La", "16l", 0.1618, 0.6618, 0.1135], ["Al", "16l", 0.1425, 0.6425, 0.2799], ["Br", "8f", 0, 0, 0.0924], ["Br", "8h", 0.3565, 0.8565, 0]]}}, "values": {"formation_energy_eV_per_atom": -1.279, "energy_above_hull_meV_per_atom": 0, "cohesive_energy_eV_per_atom": 4.51, "band_gap_eV": 0.0, "states_at_fermi_level_per_eV_per_atom": 0.48, "unenhanced_sommerfeld_coefficient_mJ_per_K2_per_mol_of_atoms": 1.13, "density_g_per_cm3": 5.39, "volume_Å3_per_atom": 26.57, "magnetic_order": "none", "dimensions_of_bonding": 3, "is_polar": false, "nearest_neighbours_Å": {"Al–Al": 2.65, "La–Br": 3.14}, "neighbours": {"La1": "2 Br at 3.16 Å and 8 Al at 3.25 Å", "La2": "5 Br (2 at 3.14, 1 at 3.23 and 2 at 3.40 Å), 4 Al (1 at 3.15, 2 at 3.31 and 1 at 3.35 Å) and 1 La at 3.79 Å", "Al": "3 Al (2 at 2.65 and 1 at 2.80 Å) and 6 La at 3.15 to 3.35 Å [1 more Al at 3.34 Å]", "Br1": "5 La (4 at 3.14 and 1 at 3.16 Å)", "Br2": "6 La (2 at 3.23 and 4 at 3.40 Å) [BrLa₆ trigonal prism]"}, "lowest_mixture_of_other_formulas": [{"formula": "La2Al2Br", "space_group": "R-3m", "share_of_atoms": 0.692, "formation_energy_eV_per_atom": -1.038, "structure_is_from": "our own calculations"}, {"formula": "La2Br5", "space_group": "P2_1/m", "share_of_atoms": 0.162, "formation_energy_eV_per_atom": -2.213, "structure_is_from": "the Materials Project"}, {"formula": "La8Al4Br7", "space_group": "C2/m", "share_of_atoms": 0.146, "formation_energy_eV_per_atom": -1.383, "structure_is_by_analogy": true}], "energy_above_that_mixture_meV_per_atom": -2}, "measured": ["Measured at an unlisted temperature: a = 8.292 Å and c = 20.122 Å (Mattausch et al., Zeitschrift für anorganische und allgemeine Chemie 630, 631, 2004; COD 1535094). The relaxed volume is 0.1% smaller. In the measured cell, the relaxed fractional coordinates put every atom within 0.01 Å of its measured place.", "Measured: volume 26.61 Å³/atom (diffraction)."], "notes_on_the_results": {"notes": ["Through its 2 Br, La1 shares corners with 8 La (La–Br–La 82°). Through its 5 Br, La2 shares a face with 1 La, edges with 6 La, and corners with 8 La (La–Br–La 82 to 165°). That count leaves out Al.", "The relaxed crystal is itself among the listed phases, one from the Materials Project, and the Materials Project or the COD lists a sample in its space group.", "No lower state came from starting with parallel or opposed spins. The relaxation ended with a net 0.19 μB in its cell of 26 atoms, which counts as only a trace, so the final run had no spin."]}, "run_times": {"relaxation_and_ground_state": ["r²SCAN+rVV10 single point (26 atoms, 16 k-points, spin-polarised): 85 s on 4 vCPUs (AMD EPYC).", "r²SCAN+rVV10 single point, 12 runs: from 9 s (26 atoms, 64 k-points, light settings) to 64 s (26 atoms, 75 k-points, spin-polarised, light settings) on 16 vCPUs (AMD EPYC), summing to 6.4 min.", "r²SCAN+rVV10 relaxation, 2 runs (26 atoms, 75 k-points, spin-polarised, 5 steps): 64 to 74 s each on 16 vCPUs (AMD EPYC).", "r²SCAN+rVV10 single point with band energies (26 atoms, 75 k-points, bands at 61 k-points): 35 s on 16 vCPUs (AMD EPYC).", "Together these used 2.6 vCPU-hours."]}}